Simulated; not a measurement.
{"formula": "Sr4V2O4(Se2O5)(SeO3)4", "space_group": "Fdd2", "property": "an insulator's quasiparticle gap, as photoemission measures it", "method": {"name": "G₀W₀, starting from the crystal as relaxed in r²SCAN", "program": "dft", "settings": {"start": "PBE"}, "as_run": ["G₀W₀ from PBE, by the DFT code, on the structure that r²SCAN relaxed in the DFT code, with the screening's full dependence on frequency and without spin–orbit coupling or phonons."], "by_quantity": ["band gap, least direct gap: G₀W₀ from PBE"], "in_general": "One step of many-body perturbation theory corrects a starting functional's band edges for screened exchange and correlation. Excitons, phonons and spin–orbit coupling, which usually lower absorption edges, are left out. Started from r²SCAN it averaged 0.1 eV above 24 simple solids' measured gaps, and started from HSE06 0.3, scattering by 0.2. Those tests extrapolated the basis, where this calculation takes the DFT code's correction for it, and their errors needn't hold where compact d or f levels form a band edge. The DFT code calculates the quasiparticle levels. Our own scripts extrapolate them in k-points, apply the DFT code's correction for the incomplete basis, interpolate the corrections onto the crystal's denser bands, and for heavy atoms may estimate spin–orbit coupling from its effect in r²SCAN.", "caveats": ["One step of GW depends on its start. From PBE it usually leaves gaps too narrow, most with shallow filled d levels, or where it more than doubles PBE's gap."]}, "notes": ["G₀W₀ from PBE, by the DFT code, on the structure that r²SCAN relaxed in the DFT code, with the screening's full dependence on frequency and without spin–orbit coupling or phonons."], "caution": "Some of these results are doubtful; see the notes after them.", "structure": {"cell": {"a": 12.15, "b": 25.342, "c": 12.896}, "sites": [["Sr", "16b", 0.1076, 0.2142, 0], ["Sr", "16b", 0.1209, 0.3775, 0.9769], ["V", "16b", 0.1072, 0.1303, 0.2554], ["Se", "16b", 0.0992, 0.0617, 0.9579], ["Se", "16b", 0.1082, 0.4497, 0.7235], ["Se", "16b", 0.1233, 0.0235, 0.507], ["O", "8a", 0, 0, 0.44], ["O", "16b", 0.0156, 0.4236, 0.5312], ["O", "16b", 0.0339, 0.4056, 0.7978], ["O", "16b", 0.0388, 0.2131, 0.5551], ["O", "16b", 0.0474, 0.0524, 0.8367], ["O", "16b", 0.0585, 0.165, 0.1596], ["O", "16b", 0.0696, 0.0504, 0.6146], ["O", "16b", 0.0703, 0.1546, 0.3978], ["O", "16b", 0.0768, 0.2166, 0.802], ["O", "16b", 0.0808, 0.3279, 0.46], ["O", "16b", 0.0871, 0.3706, 0.1891]], "relaxed_in": "r²SCAN", "starting_structure": "a measured one from the Crystallography Open Database"}, "values": {"band_gap_by_G₀W₀_from_PBE_in_eV": 5.08, "least_direct_gap_by_G₀W₀_from_PBE_in_eV": 5.08, "excess_of_the_least_direct_gap_over_the_band_gap_by_G₀W₀_from_PBE_in_eV": 0}, "notes_on_the_results": {"notes": ["Band gap by G₀W₀: 5.08 eV, direct, at Γ. Other k-points, in another valley or along a flat band, lie so near an edge in energy that whether the gap is direct is too close to tell. Taken at face value, the valence band is 0.05 eV lower at a point near k = (0.4, 0.67, 0) than at Γ, and the conduction band is 0.01 eV higher at the zone-boundary point k = (0.5, 0.5, 0.5) than at Γ. Here k is in the reciprocal axes of the conventional cell.", "In PBE, G₀W₀'s two edge states lie 2.75 eV apart. With bare exact exchange in place of PBE's exchange and correlation they would lie 14.5 eV apart, so screening takes back 9.4 eV. The quasiparticles' weights Z are 0.76 at the top and 0.73 at the bottom.", "Convergence: 8 k-points, with the screening and the empty bands cut off at 100 eV, give an unconverged 5.28 eV between the final edge states. Extrapolating the mesh, from 3 and 8 points, changes that by 0.00 eV. The DFT code's own correction for the incomplete basis, taken from two further runs on that finer mesh, one without it and one with it and with the program's own choice of bands and screening cutoff, changes those states' separation by −0.21 eV. The numerical error is about ±0.25 eV, mostly from the basis. That error's share from the basis isn't measured for this crystal, but is taken as 40% of the correction, and at least 0.25 eV.", "The compact d levels of V converge very slowly with the basis in GW, so where they form a band edge, the gap rests on the DFT code's correction for that basis, and may be off by a few tenths of an eV. But its accuracy isn't established for V, where the error may be larger. Spin–orbit coupling changes r²SCAN's gap by under 0.02 eV."], "on_the_method": {"caveats": ["The compact d levels of V converge very slowly with the basis in GW, so where they form a band edge, the gap rests on the DFT code's correction for that basis, and may be off by a few tenths of an eV. But its accuracy isn't established for V, where the error may be larger.", "The numerical error is about ±0.25 eV, mostly from the basis. That error's share from the basis isn't measured for this crystal, but is taken as 40% of the correction, and at least 0.25 eV."], "uncertainty_of_the_calculation": {"band gap": "0.25 eV"}}}, "run_times": {"this_calculation": ["G₀W₀@PBE quasiparticle energies with their ground state, 2 runs (66 atoms, 2,542 bands, 100 eV screening cutoff): 9.1 min (3 k-points) and 60 min (2×2×2 k-mesh) on 60 vCPUs (AMD EPYC).", "G₀W₀@PBE quasiparticle energies without the basis correction, with their ground state (66 atoms, 2×2×2 k-mesh, 2,542 bands, 100 eV screening cutoff): 5.9 min on 60 vCPUs (Intel Xeon).", "G₀W₀@PBE quasiparticle energies with the basis correction, with their ground state (66 atoms, 2×2×2 k-mesh, 1,566 bands, 101 eV screening cutoff): 97 s on 60 vCPUs (Intel Xeon).", "r²SCAN single point with band energies, 2 runs (66 atoms, 9 k-points, bands at 1 k-point): 17 to 36 s each on 16 vCPUs.", "r²SCAN+SOC single point with band energies (66 atoms, 9 k-points, with a search for the band edges over many further k-points): 2.7 min on 16 vCPUs (AMD EPYC).", "Together these used 78 vCPU-hours."]}}